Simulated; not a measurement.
{"formula": "Cs2EuCl4", "space_group": "I4/mmm", "property": "orbital make-up of the electronic states", "method": {"name": "r²SCAN+rVV10, with Löwdin's projections of the states", "program": "our DFT code", "known_error": "In our tests on 61 crystals, our DFT code and VASP agreed within 0.05 eV on a centre and 1 point on a share nine times in ten, but another choice of orbitals often changes a share by 10 to 60% of itself, and typically moves a centre by 0.1 eV, or by 0.3 for an early metal's d and 0.7 for a metal's p."}, "notes": ["Our DFT code projects the states on free atoms' orbitals, made orthogonal by Löwdin's method, and our own script averages over energy, so counts and shares are approximate.", "A shell's centre is the mean energy of the middle 80% of its filled states, over all its element's atoms, and its marks are the means around their 10% and 90% points. Its count includes its share of the bonds, so a formally empty shell has one too.", "Energies are from the valence-band top, and states are counted down to −12 eV, or −17 for Cs 5p, Eu 5d and Cl 3p. A shell may have gaps between its marks, so its centre is a mean and needn't be a level. Weight in a distant band can pull a mark far out, and the centre too.", "The shares of the highest filled and the lowest empty state are means over any states that are degenerate with them. Those within 0.3 eV can differ, since a flatter band nearby can outweigh that state.", "The empty d shell of Cs isn't projected on, so the other atoms' shares take in part of that weight.", "The d shell of Eu is wide enough to take in part of the neighbours' states, so its weight in the filled states can be too high.", "These states are calculated without spin–orbit coupling, which would split Cs 5p and Eu 4f.", "The remaining notes are on the crystal's structure and ground state.", "r²SCAN can make the volume of a compound of divalent Eu 5% too small.", "r²SCAN puts europium's filled 4f states too high, so the real gap may be much wider than r²SCAN's.", "r²SCAN+rVV10 can choose the wrong magnetic order, or give one to a crystal that really has none."], "caution": "Some of these results are doubtful; see the notes after them.", "values": {"filled_shells": {"Cs 5p": {"electrons_per_atom": 6.0, "centre_eV": -10.53, "lower_mark_eV": -10.6, "upper_mark_eV": -10.5}, "Eu 5d": {"electrons_per_atom": 1.0, "centre_eV": -5.81, "lower_mark_eV": -7.4, "upper_mark_eV": -5.0}, "Eu 4f": {"electrons_per_atom": 7.0, "centre_eV": -0.11, "lower_mark_eV": -0.2, "upper_mark_eV": 0.0}, "Cl 3p": {"electrons_per_atom": 5.6, "centre_eV": -5.27, "lower_mark_eV": -6.2, "upper_mark_eV": -4.7}}, "shares_within_0.3_eV_of_the_valence_band_top_percent": {"Eu 4f": 99, "Cl 3p": 1}, "shares_within_0.3_eV_of_the_conduction_band_bottom_percent": {"Eu 5d": 50, "Cl 3p": 1, "the rest": 48}, "shares_of_the_highest_filled_state_percent": {"Eu 4f": 97, "Cl 3p": 3}, "shares_of_the_lowest_empty_state_percent": {"Eu 5d": 1, "the rest": 99}, "other_spins_edge_below_the_valence_band_top_eV": 4.55, "other_spins_edge_above_the_conduction_band_bottom_eV": 0.05, "top_and_bottom_have_opposite_spins": false}, "structure": {"cell": {"a": 5.536, "c": 17.249}, "sites": [["Cs", "4e", 0, 0, 0.3588], ["Eu", "2a", 0, 0, 0], ["Cl", "4c", 0, 0.5, 0], ["Cl", "4e", 0, 0, 0.1638]], "relaxed_in": "r²SCAN+rVV10", "starting_structure": "a calculated one, made by putting other elements into a structure from the Materials Project or the Crystallography Open Database and relaxing it with the learned potential PET-OMat"}, "ground_state": {"method": "r²SCAN+rVV10", "program": "our DFT code", "energy_above_hull_meV_per_atom": 25, "magnetic_order": "ferromagnetic", "kind_of_order_is_decided_in_this_method": false}, "notes_on_the_results": {"notes": ["The highest energy at which Cs 5p holds most of the states is −10.43 eV, and the next band begins 3.40 eV above that.", "The rest of the states lies in shells that aren't named, such as most elements' outer s, or in no orbital, as between the atoms. At the conduction-band bottom it is so large that the named shells are a poor description. Most metals' empty p shells aren't projected on, so their neighbours' counts and shares take in part of that weight.", "The remaining notes are on the crystal's structure and ground state.", "The magnetic order is undecided, since the lowest states are too close to rank with confidence."]}, "run_times": {"this_property": ["Our DFT code, r²SCAN+rVV10 single point with density of states (7 atoms, 6×6×6 k-mesh, 11×11×11 k-mesh for the density of states, spin-polarised): 49 s on 16 vCPUs (Intel Xeon)."]}}